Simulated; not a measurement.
{"formula": "Cs2LiPa2Se6", "space_group": "C2/m", "property": "Bader charges", "method": {"name": "r²SCAN+rVV10, with Bader's analysis of the density", "program": "our DFT code", "known_error": "In our tests on over 100 crystals, our DFT code's and VASP's mean charges of an element differed by 0.01 e in the median, and by about 0.3 e at most, in perchlorates, where our DFT code's match a calculation with all the electrons."}, "notes": ["A Bader charge is not an oxidation state: in a salt it's usually smaller, and in an alloy it also counts how the atoms share the space.", "Our own script averages the atoms' charges, and gives any maximum of the density on a bond between two like atoms of a non-metal or metalloid to those atoms.", "The values leave out spin–orbit coupling.", "The remaining notes are on the crystal's structure and ground state.", "Few compounds of Pa have been made, so a missing competing phase is likelier than usual.", "A partly filled 5f shell has several states in r²SCAN, and a calculation can end in one that is up to 0.1 eV per atom above the lowest, with another gap and another ranking of the magnetic orders.", "r²SCAN puts the filled 5f levels of protactinium too high and the empty ones too low, so the real gap may be much wider than r²SCAN's.", "The ground state's two gaps alone don't show whether spin–orbit coupling has inverted the bands.", "With spin–orbit coupling a gap in r²SCAN+rVV10 is usually too narrow, unless the bands are inverted, so it needn't be nearer the real one than the gap without.", "r²SCAN+rVV10 can choose the wrong magnetic order, or give one to a crystal that really has none."], "caution": "The crystal's structure or ground state is in some doubt; see the notes after the results.", "values": {"mean_charges_e": {"Cs": 0.8, "Li": 0.91, "Pa": 2.15, "Se": -1.14}, "mean_basin_volumes_Å3": {"Cs": 38.5, "Li": 4.4, "Pa": 20.5, "Se": 39.1}}, "structure": {"cell": {"a": 7.233, "b": 12.336, "c": 8.721, "beta": 104.4}, "sites": [["Cs", "4g", 0, 0.1627, 0], ["Li", "2c", 0, 0, 0.5], ["Pa", "4h", 0, 0.3367, 0.5], ["Se", "4i", 0.2901, 0, 0.311], ["Se", "8j", 0.229, 0.173, 0.6807]], "relaxed_in": "r²SCAN+rVV10", "starting_structure": "a calculated one from the Alexandria database"}, "ground_state": {"method": "r²SCAN+rVV10", "program": "our DFT code", "energy_above_hull_meV_per_atom": 49, "magnetic_order": "ferromagnetic", "kind_of_order_is_decided_in_this_method": false}, "notes_on_the_results": {"notes": ["The basins leave out 5% of the cell, where the density is under 0.001 electrons per bohr³.", "The remaining notes are on the crystal's structure and ground state.", "The ground state's moments on protactinium are the spins alone, without the orbital moments that spin–orbit coupling brings. The real moments on protactinium, and their order, may be quite different, or they may vanish.", "The magnetic order is undecided, since the lowest states are too close to rank with confidence."]}, "run_times": {"this_property": ["Our DFT code, r²SCAN+rVV10 single point with Bader charges (11 atoms, 100 k-points, spin-polarised): 54 s on 16 vCPUs (Intel Xeon)."]}}